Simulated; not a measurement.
{"material": "amorphous SiO₂/largely crystalline HfO₂ with an oxide layer of 50% La and 50% Zr", "family": "dipole layers between amorphous silica and largely crystalline hafnia", "design": {"dopant": "Zr", "codopant": "La", "share": 50}, "added_cations_1e14_per_cm2": {"La": 3.63, "Zr": 3.63}, "method": "Learned potentials made this structure. NEP89 quenched the two films, and PET-MAD relaxed them, and then, with every mass set to 25 u, melted the middle of the stack at 5000 K, held it at 3200 K for 4.5 ps, cooled it to 1400 K in 9 ps and then to 100 K, and relaxed it. r²SCAN at 500 eV (PAW, Γ point, dipole correction) then relaxed it for up to 12 steps, towards 0.12 eV/Å. Atoms tagged 0 stayed where the potentials put them, and those tagged 2 moved as one body. The undoped stacks' and crystalline oxides' values were calculated beforehand in the DFT code, with the same PAW files. A threshold shift is the vacuum step of a blank, which is the same stack with a layer of HfO₂, less this stack's.", "check_against_measurements": "This method missed its check: for six elements, differences between mean shifts were 0.32 V off, where 0.25 was allowed and predicting no change gives 0.44. That supports a large change's direction, and not its size. The other quantities are unchecked. No measured shift was compared for Zr.", "limits": "There is no silicon channel, gate metal or fixed charge, and the layer was put at the interface by hand. The potentials have no explicit long-range electrostatics. PET-MAD's energies favour large dipoles more than r²SCAN's do, so it probably exaggerates differences between layers. The slab's free faces can set its gap. The melt's height is fixed by an assumed volume for each oxide, which the added thickness mostly repeats.", "note": "This is one small glass. Its step scatters from glass to glass by 0.6 to 1.2 V, depending on the layer, so only the mean of many is a prediction. A state's shares are as the DFT code divides it among the atoms, and another division would give other shares.", "zero_of_the_shifts": "The blank only adds HfO₂ to HfO₂, which should shift nothing, yet its vacuum step lies 0.26 ± 0.05 V from that of the stack with no layer, for an unknown cause. So the zero of these shifts is unsure by about that much, and those from the blank were mostly more negative than the measured ones.", "threshold_shift_of_all_cells_V": {"mean": -0.437, "standard_error": 0.067, "cells": 128, "mean_from_the_stack_with_no_layer": -0.173}, "r2SCAN": {"vacuum_step_hafnia_less_silica_eV": -2.116, "slab_gap_eV": 3.519, "highest_filled_state_shares": {"O": 0.94, "Si": 0.02, "Hf": 0.01, "La": 0.02, "Zr": 0.0}, "lowest_empty_state_shares": {"O": 0.4, "Si": 0.0, "Hf": 0.51, "La": 0.0, "Zr": 0.08}, "threshold_shift_V": 0.193, "largest_force_left_eV_per_angstrom": 0.046, "dopants": {"La": {"effective_coordination_number": 4.91, "oxygen_bond_angstrom": 2.387, "share_of_its_oxygens_on_Si": 0.37, "share_of_its_oxygens_on_Hf": 0.63}, "Zr": {"effective_coordination_number": 4.83, "oxygen_bond_angstrom": 2.032, "share_of_its_oxygens_on_Si": 0.28, "share_of_its_oxygens_on_Hf": 0.72}}, "Si_O_Si_bridges": 43, "oxygens_on_one_Si": 10, "O_O_bonds": 0}, "structure_from_the_learned_potentials": {"cell_angstrom": [10.5, 10.5, 29.0], "elements": "O O O O O Si O Si O O O O Si O Si O Si O Si O O O O Si O Si Si Si O Si O O O Si O Si Si O Si Si O O Si O O Si O Si O O O O O O O Si Si O O O O Si O O O O O O Si O O Si O O O O Hf O Hf Hf Hf Hf O O O O O O O Hf O O O O O O Hf O Hf Hf O O O O O O Hf O O O O Hf O Hf O O O Hf O Hf O O O O Hf O O O O O Hf Hf Hf O O Hf Hf O O Hf O Hf Hf Hf O O O O O O La La La O O O O La O O Zr O Zr O Zr Zr", "tags": "1110100010101001100111111110100100011111110100100011001110100000010000101121112222212122212111212212111121221121212122222211221222121111121121121111111111111111111111", "positions_angstrom": [[5.278, 2.104, 10.162], [2.421, 7.639, 9.811], [6.249, 4.681, 10.622], [7.817, 4.798, 7.929], [0.685, 2.808, 9.795], [1.522, 1.25, 6.178], [5.402, 3.393, 7.672], [4.64, 0.647, 6.309], [3.54, 8.788, 11.892], [2.52, 8.545, 5.358], [3.862, 4.539, 9.7], [1.077, 5.396, 6.659], [5.579, 0.668, 9.4], [9.558, 6.74, 7.89], [8.636, 4.002, 6.773], [9.548, 0.832, 13.901], [2.586, 7.494, 11.428], [3.071, 0.876, 6.064], [10.462, 2.067, 8.532], [1.44, 7.553, 12.51], [9.609, 4.956, 9.799], [7.721, 6.688, 9.855], [7.145, 0.416, 9.186], [0.16, 4.113, 10.646], [0.594, 0.113, 11.842], [9.277, 7.81, 14.126], [6.465, 7.286, 13.698], [1.106, 8.886, 6.075], [6.959, 6.297, 12.499], [4.436, 5.568, 5.677], [0.708, 10.421, 5.615], [9.542, 0.966, 9.199], [4.964, 9.688, 5.676], [10.241, 6.297, 6.471], [1.336, 2.779, 5.572], [5.123, 8.761, 11.503], [3.076, 4.731, 11.108], [5.889, 8.624, 12.934], [6.344, 3.09, 10.989], [9.671, 10.441, 12.582], [1.501, 4.979, 10.834], [8.463, 0.237, 11.511], [2.011, 4.146, 6.205], [9.697, 6.365, 13.56], [1.316, 8.785, 7.702], [4.153, 4.334, 8.157], [7.808, 2.569, 10.509], [5.995, 3.208, 6.148], [0.04, 7.7, 5.693], [4.352, 5.691, 7.298], [10.08, 3.638, 12.057], [6.214, 3.614, 16.831], [7.597, 3.036, 6.042], [9.241, 5.176, 5.803], [2.863, 10.18, 9.363], [8.264, 1.036, 10.157], [6.58, 6.245, 10.914], [9.753, 3.099, 7.514], [5.506, 7.441, 10.64], [5.626, 4.54, 5.283], [3.855, 8.33, 7.597], [4.02, 8.399, 5.967], [4.667, 7.1, 5.231], [5.421, 1.825, 5.544], [1.115, 1.322, 7.723], [5.256, 10.115, 10.63], [2.792, 3.655, 7.558], [5.012, 0.698, 7.894], [2.661, 8.774, 8.619], [3.067, 4.83, 5.163], [3.191, 1.235, 13.64], [8.626, 5.834, 8.859], [8.006, 4.746, 18.432], [5.737, 0.402, 20.228], [2.275, 2.07, 23.836], [3.911, 4.114, 15.166], [4.006, 10.05, 19.573], [2.432, 2.166, 16.71], [7.525, 8.468, 23.409], [2.273, 5.882, 22.314], [0.524, 8.469, 23.411], [0.525, 3.218, 23.411], [7.525, 6.995, 22.021], [2.347, 5.573, 20.182], [0.524, 9.72, 21.826], [3.668, 8.309, 18.686], [0.525, 1.746, 22.021], [5.775, 7.323, 23.835], [0.525, 4.47, 21.828], [6.151, 1.531, 17.045], [9.272, 9.762, 23.782], [1.464, 10.197, 15.365], [9.625, 3.184, 19.889], [3.931, 9.228, 15.384], [9.273, 2.07, 23.835], [8.784, 8.478, 19.402], [4.025, 8.468, 23.412], [7.523, 1.745, 22.021], [7.48, 10.15, 19.46], [5.774, 5.882, 22.313], [7.173, 10.179, 17.449], [3.784, 4.724, 18.03], [5.391, 3.028, 19.779], [1.111, 4.329, 14.848], [2.274, 7.321, 23.837], [9.256, 5.951, 20.242], [5.773, 0.632, 22.31], [9.274, 7.321, 23.836], [6.074, 5.62, 20.208], [0.361, 10.327, 18.231], [4.022, 4.468, 21.83], [0.31, 4.801, 19.7], [7.524, 9.719, 21.825], [2.201, 4.051, 16.43], [4.022, 9.718, 21.828], [9.382, 8.874, 12.934], [2.272, 9.763, 23.785], [2.273, 0.633, 22.312], [0.524, 6.996, 22.022], [9.274, 0.633, 22.31], [5.774, 2.072, 23.836], [5.773, 4.514, 23.787], [3.137, 6.483, 16.402], [0.937, 7.528, 18.959], [7.524, 3.217, 23.411], [4.024, 1.746, 22.022], [9.381, 0.455, 20.2], [4.024, 6.994, 22.025], [7.522, 4.469, 21.828], [2.271, 4.512, 23.788], [7.305, 3.588, 19.89], [9.274, 5.882, 22.312], [7.374, 6.765, 19.251], [6.269, 8.488, 19.31], [2.222, 0.316, 20.118], [3.185, 0.583, 15.634], [3.651, 3.86, 19.846], [9.274, 4.511, 23.784], [1.84, 3.02, 19.612], [0.126, 9.112, 19.74], [5.775, 9.763, 23.784], [0.348, 1.684, 19.148], [8.468, 3.369, 16.933], [4.024, 3.217, 23.412], [4.451, 0.326, 17.716], [5.495, 6.569, 14.776], [7.699, 7.802, 14.628], [3.508, 6.145, 11.766], [5.09, 1.547, 15.323], [10.192, 2.366, 17.384], [9.75, 0.122, 16.01], [5.534, 8.6, 16.794], [2.009, 8.026, 14.668], [8.639, 4.333, 15.282], [7.497, 1.954, 18.691], [1.032, 5.05, 17.823], [6.337, 6.524, 17.483], [2.472, 0.888, 11.225], [6.064, 2.909, 12.566], [3.324, 3.44, 12.042], [2.587, 6.668, 18.339], [10.184, 8.219, 15.386], [4.447, 2.764, 13.731], [7.846, 1.722, 16.023], [5.168, 5.259, 16.384], [9.951, 4.487, 13.855]]}, "structure_after_r2SCAN": {"cell_angstrom": [10.5, 10.5, 29.0], "elements": "O O O O O Si O Si O O O O Si O Si O Si O Si O O O O Si O Si Si Si O Si O O O Si O Si Si O Si Si O O Si O O Si O Si O O O O O O O Si Si O O O O Si O O O O O O Si O O Si O O O O Hf O Hf Hf Hf Hf O O O O O O O Hf O O O O O O Hf O Hf Hf O O O O O O Hf O O O O Hf O Hf O O O Hf O Hf O O O O Hf O O O O O Hf Hf Hf O O Hf Hf O O Hf O Hf Hf Hf O O O O O O La La La O O O O La O O Zr O Zr O Zr Zr", "tags": "1110100010101001100111111110100100011111110100100011001110100000010000101121112222212122212111212212111121221121212122222211221222121111121121121111111111111111111111", "positions_angstrom": [[5.304, 2.152, 10.118], [2.436, 7.623, 9.786], [6.267, 4.732, 10.602], [7.817, 4.798, 7.929], [0.676, 2.806, 9.802], [1.522, 1.25, 6.178], [5.402, 3.393, 7.672], [4.64, 0.647, 6.309], [3.51, 8.776, 11.887], [2.52, 8.545, 5.358], [3.887, 4.556, 9.697], [1.077, 5.396, 6.659], [5.579, 0.692, 9.396], [9.558, 6.74, 7.89], [8.636, 4.002, 6.773], [9.731, 1.36, 13.815], [2.571, 7.486, 11.4], [3.071, 0.876, 6.064], [10.462, 2.067, 8.532], [1.388, 7.531, 12.437], [9.631, 4.97, 9.765], [7.737, 6.719, 9.848], [7.14, 0.36, 9.263], [0.177, 4.142, 10.615], [0.619, 0.174, 11.832], [9.216, 7.976, 14.274], [6.432, 7.382, 13.646], [1.106, 8.886, 6.075], [6.942, 6.377, 12.474], [4.436, 5.568, 5.677], [0.708, 10.421, 5.615], [9.533, 0.96, 9.182], [4.964, 9.688, 5.676], [10.241, 6.297, 6.471], [1.336, 2.779, 5.572], [5.08, 8.809, 11.469], [3.098, 4.747, 11.096], [5.884, 8.722, 12.88], [6.378, 3.135, 10.931], [9.747, 10.765, 12.653], [1.529, 4.984, 10.804], [8.507, 0.353, 11.58], [2.011, 4.146, 6.205], [9.575, 6.646, 13.456], [1.316, 8.785, 7.702], [4.153, 4.334, 8.157], [7.828, 2.609, 10.419], [5.995, 3.208, 6.148], [0.04, 7.7, 5.693], [4.352, 5.691, 7.298], [10.047, 3.743, 12.022], [6.223, 3.688, 16.724], [7.597, 3.036, 6.042], [9.241, 5.176, 5.803], [2.862, 10.177, 9.352], [8.275, 1.053, 10.167], [6.573, 6.303, 10.884], [9.753, 3.099, 7.514], [5.499, 7.501, 10.601], [5.626, 4.54, 5.283], [3.855, 8.33, 7.597], [4.02, 8.399, 5.967], [4.667, 7.1, 5.231], [5.421, 1.825, 5.544], [1.115, 1.322, 7.723], [5.172, 10.192, 10.644], [2.792, 3.655, 7.558], [5.012, 0.698, 7.894], [2.661, 8.774, 8.619], [3.067, 4.83, 5.163], [3.246, 1.248, 13.532], [8.626, 5.834, 8.859], [8.035, 4.82, 18.266], [5.762, 0.452, 20.085], [2.304, 2.102, 23.686], [3.977, 4.177, 15.024], [4.048, 10.042, 19.43], [2.409, 2.302, 16.475], [7.553, 8.5, 23.259], [2.302, 5.913, 22.164], [0.553, 8.501, 23.262], [0.553, 3.249, 23.262], [7.554, 7.026, 21.871], [2.38, 5.612, 20.04], [0.552, 9.751, 21.677], [3.707, 8.327, 18.487], [0.554, 1.778, 21.872], [5.804, 7.355, 23.686], [0.554, 4.501, 21.679], [6.123, 1.611, 16.984], [9.301, 9.794, 23.633], [1.409, 10.268, 15.158], [9.655, 3.248, 19.733], [3.822, 9.248, 15.362], [9.302, 2.102, 23.685], [8.818, 8.546, 19.232], [4.054, 8.499, 23.263], [7.552, 1.777, 21.871], [7.514, 10.209, 19.32], [5.802, 5.913, 22.164], [7.157, 10.268, 17.326], [3.823, 4.806, 17.896], [5.421, 3.094, 19.58], [1.123, 4.652, 14.657], [2.303, 7.353, 23.688], [9.265, 5.994, 20.097], [5.802, 0.664, 22.161], [9.303, 7.353, 23.687], [6.118, 5.684, 20.063], [0.388, 10.402, 18.046], [4.051, 4.499, 21.68], [0.332, 4.867, 19.554], [7.552, 9.75, 21.676], [2.206, 4.215, 16.204], [4.051, 9.749, 21.678], [9.433, 9.344, 13.44], [2.3, 9.794, 23.636], [2.302, 0.664, 22.162], [0.553, 7.028, 21.872], [9.303, 0.665, 22.16], [5.803, 2.104, 23.686], [5.802, 4.545, 23.638], [3.028, 6.44, 16.248], [0.959, 7.56, 18.889], [7.553, 3.249, 23.262], [4.053, 1.777, 21.873], [9.425, 0.513, 20.046], [4.052, 7.026, 21.875], [7.551, 4.5, 21.678], [2.3, 4.544, 23.639], [7.354, 3.666, 19.727], [9.303, 5.914, 22.163], [7.408, 6.84, 19.093], [6.278, 8.555, 19.196], [2.245, 0.288, 19.977], [3.131, 0.636, 15.508], [3.677, 3.906, 19.684], [9.302, 4.543, 23.635], [1.876, 3.047, 19.461], [0.172, 9.199, 19.566], [5.803, 9.795, 23.635], [0.363, 1.758, 18.953], [8.461, 3.447, 16.754], [4.053, 3.249, 23.263], [4.422, 0.401, 17.624], [5.437, 6.682, 14.7], [7.607, 7.948, 14.635], [3.519, 6.16, 11.758], [5.084, 1.552, 15.257], [10.168, 2.427, 17.211], [9.731, 0.251, 15.811], [5.564, 8.686, 16.624], [1.904, 8.049, 14.602], [8.638, 4.493, 15.154], [7.544, 2.016, 18.574], [1.052, 5.088, 17.687], [6.354, 6.603, 17.346], [2.492, 0.956, 11.172], [6.138, 2.93, 12.511], [3.361, 3.451, 12.011], [2.59, 6.709, 18.203], [10.11, 8.16, 15.588], [4.519, 2.774, 13.66], [7.794, 1.808, 15.896], [5.186, 5.318, 16.285], [9.924, 4.745, 13.725]]}, "run_times": ["melt and quench of 2 cells with the learned potential PET-MAD, 64 runs (166 atoms): 2,901 to 5,282 s each on 4 vCPUs (AMD EPYC, Intel Xeon).", "r²SCAN relaxation, 128 runs (166 atoms): 140 to 1,942 s each on 16 vCPUs (AMD EPYC, Intel Xeon).", "HSE06 single point, 4 runs (166 atoms): 425 to 568 s each on 16 vCPUs (AMD EPYC)."]}